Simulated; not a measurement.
{"formula": "MgTi3V5O16", "space_group": "P1", "property": "electric field gradients and quadrupole couplings", "method": {"name": "r²SCAN+U (U = 1.4 eV on Ti and 1 eV on V)", "program": "dft", "known_error": "In our tests on 74 crystals, none a known magnet or with a U, 83 quadrupole couplings lay typically 10% from the measured ones, but small ones can be far off, and in four salts with nearly degenerate d orbitals Fe's Mössbauer splittings were mostly 1.6 to 3 times too large."}, "notes": ["The gradients are for atoms at rest. Vzz is the tensor's principal value of largest size. A coupling is the size of eQVzz/h, for the isotope's tabulated quadrupole moment Q (Stone, IAEA, INDC(NDS)-0833, 2021). A site's number counts its element's sites in the structure's order.", "The gradients are those of the magnetic state, whose order, uneven filling of the orbitals or slight distortion can give a site a gradient or an asymmetry that the structure's symmetry forbids. Where it makes a site's atoms differ, the largest is given. An NQR line leaves out the hyperfine field of that order, which would split it.", "The remaining notes are on the crystal's structure and ground state.", "In our tests on oxides, the gap in r²SCAN with a U missed measured ones by 0.5 eV on average, and was about as often too wide as too narrow.", "r²SCAN+U can choose the wrong magnetic order, or give one to a crystal that really has none."], "caution": "Some of these results are doubtful; see the notes after them.", "values": {"sites": {"Mg": {"Vzz_1e21_V_per_m2": 0.7, "asymmetry": 0.37, "isotope": "25Mg", "quadrupole_coupling_size_MHz": 3.35, "highest_NQR_line_MHz": 0.978}, "Ti1": {"Vzz_1e21_V_per_m2": 3.67, "asymmetry": 0.29, "isotope": "49Ti", "quadrupole_coupling_size_MHz": 21.9, "highest_NQR_line_MHz": 4.65}, "Ti2": {"Vzz_1e21_V_per_m2": -4.34, "asymmetry": 0.1, "isotope": "49Ti", "quadrupole_coupling_size_MHz": 25.9, "highest_NQR_line_MHz": 5.55}, "Ti3": {"Vzz_1e21_V_per_m2": -4.06, "asymmetry": 0.73, "isotope": "49Ti", "quadrupole_coupling_size_MHz": 24.2, "highest_NQR_line_MHz": 4.9}, "V1": {"Vzz_1e21_V_per_m2": -6.32, "asymmetry": 0.68, "Vzz_axis": "at 74° to its shortest bond (to O)", "isotope": "51V", "quadrupole_coupling_size_MHz": 7.94, "highest_NQR_line_MHz": 1.62}, "V2": {"Vzz_1e21_V_per_m2": -6.3, "asymmetry": 0.36, "Vzz_axis": "at 81° to its shortest bond (to O)", "isotope": "51V", "quadrupole_coupling_size_MHz": 7.93, "highest_NQR_line_MHz": 1.68}, "V3": {"Vzz_1e21_V_per_m2": 4.84, "asymmetry": 0.66, "Vzz_axis": "towards a neighbouring O", "isotope": "51V", "quadrupole_coupling_size_MHz": 6.09, "highest_NQR_line_MHz": 1.24}, "V4": {"Vzz_1e21_V_per_m2": 6.67, "asymmetry": 0.11, "Vzz_axis": "at 14° to its shortest bond (to O)", "isotope": "51V", "quadrupole_coupling_size_MHz": 8.38, "highest_NQR_line_MHz": 1.79}, "V5": {"Vzz_1e21_V_per_m2": 6.85, "asymmetry": 0.51, "Vzz_axis": "towards a neighbouring O", "isotope": "51V", "quadrupole_coupling_size_MHz": 8.61, "highest_NQR_line_MHz": 1.79}, "O1": {"Vzz_1e21_V_per_m2": -1.62, "asymmetry": 0.53, "isotope": "17O", "quadrupole_coupling_size_MHz": 1.0, "highest_NQR_line_MHz": 0.287}, "O2": {"Vzz_1e21_V_per_m2": -2.84, "asymmetry": 0.84, "isotope": "17O", "quadrupole_coupling_size_MHz": 1.76, "highest_NQR_line_MHz": 0.477}, "O3": {"Vzz_1e21_V_per_m2": -1.8, "asymmetry": 0.93, "isotope": "17O", "quadrupole_coupling_size_MHz": 1.12, "highest_NQR_line_MHz": 0.299}, "O4": {"Vzz_1e21_V_per_m2": -1.76, "asymmetry": 0.66, "isotope": "17O", "quadrupole_coupling_size_MHz": 1.09, "highest_NQR_line_MHz": 0.305}, "O5": {"Vzz_1e21_V_per_m2": -0.87, "asymmetry": 0.22, "isotope": "17O", "quadrupole_coupling_size_MHz": 0.541, "highest_NQR_line_MHz": 0.161}, "O6": {"Vzz_1e21_V_per_m2": -1.39, "asymmetry": 0.61, "isotope": "17O", "quadrupole_coupling_size_MHz": 0.859, "highest_NQR_line_MHz": 0.242}, "O7": {"Vzz_1e21_V_per_m2": 2.63, "asymmetry": 0.65, "isotope": "17O", "quadrupole_coupling_size_MHz": 1.63, "highest_NQR_line_MHz": 0.457}, "O8": {"Vzz_1e21_V_per_m2": -2.3, "asymmetry": 0.89, "isotope": "17O", "quadrupole_coupling_size_MHz": 1.42, "highest_NQR_line_MHz": 0.383}, "O9": {"Vzz_1e21_V_per_m2": -2.6, "asymmetry": 0.54, "isotope": "17O", "quadrupole_coupling_size_MHz": 1.61, "highest_NQR_line_MHz": 0.459}, "O10": {"Vzz_1e21_V_per_m2": 2.37, "asymmetry": 0.41, "isotope": "17O", "quadrupole_coupling_size_MHz": 1.47, "highest_NQR_line_MHz": 0.427}, "O11": {"Vzz_1e21_V_per_m2": 1.96, "asymmetry": 0.49, "isotope": "17O", "quadrupole_coupling_size_MHz": 1.22, "highest_NQR_line_MHz": 0.35}, "O12": {"Vzz_1e21_V_per_m2": 1.3, "asymmetry": 0.77, "isotope": "17O", "quadrupole_coupling_size_MHz": 0.807, "highest_NQR_line_MHz": 0.222}, "O13": {"Vzz_1e21_V_per_m2": -1.96, "asymmetry": 0.78, "isotope": "17O", "quadrupole_coupling_size_MHz": 1.21, "highest_NQR_line_MHz": 0.333}, "O14": {"Vzz_1e21_V_per_m2": 1.26, "asymmetry": 0.78, "isotope": "17O", "quadrupole_coupling_size_MHz": 0.782, "highest_NQR_line_MHz": 0.215}, "O15": {"Vzz_1e21_V_per_m2": 1.45, "asymmetry": 0.82, "isotope": "17O", "quadrupole_coupling_size_MHz": 0.898, "highest_NQR_line_MHz": 0.245}, "O16": {"Vzz_1e21_V_per_m2": 1.6, "asymmetry": 0.7, "isotope": "17O", "quadrupole_coupling_size_MHz": 0.992, "highest_NQR_line_MHz": 0.275}}}, "structure": {"cell": {"a": 5.85, "b": 5.882, "c": 9.174, "alpha": 89.85, "beta": 89.1, "gamma": 60.39}, "sites": [["Mg", "1a", -0.0027, 0.0032, -0.0005], ["Ti", "1a", 0.4995, 0.0009, 0.8099], ["Ti", "1a", 0.8734, 0.777, 0.3301], ["Ti", "1a", 1.0043, 0.5145, 0.822], ["V", "1a", 0.0183, 0.9961, 0.5898], ["V", "1a", 0.3388, 0.3288, 0.1046], ["V", "1a", 0.3489, 0.8341, 0.3129], ["V", "1a", 0.5198, 0.4937, 0.8095], ["V", "1a", 0.8123, 0.3128, 0.3348], ["O", "1a", 0.0004, 0.9849, 0.2106], ["O", "1a", 0.0084, 0.4711, 0.217], ["O", "1a", 0.1478, 0.1285, 0.4458], ["O", "1a", 0.1541, 0.6994, 0.4437], ["O", "1a", 0.1851, 0.1885, 0.9472], ["O", "1a", 0.1898, 0.629, 0.9464], ["O", "1a", 0.3302, 0.8355, 0.717], ["O", "1a", 0.3328, 0.3343, 0.7129], ["O", "1a", 0.5004, 0.4846, 0.2186], ["O", "1a", 0.497, 0.9854, 0.2152], ["O", "1a", 0.6256, 0.1868, 0.9471], ["O", "1a", 0.6674, 0.6519, 0.4254], ["O", "1a", 0.667, 0.67, 0.9213], ["O", "1a", 0.7165, 0.133, 0.4494], ["O", "1a", 0.8275, 0.329, 0.7163], ["O", "1a", 0.8417, 0.8357, 0.7156]], "relaxed_in": "r²SCAN+U (U = 1.4 eV on Ti and 1 eV on V)", "starting_structure": "a calculated one from the Alexandria database"}, "ground_state": {"method": "r²SCAN+U", "program": "dft", "energy_above_hull_meV_per_atom": 73, "magnetic_order": "ferromagnetic"}, "notes_on_the_results": {"notes": ["By Löwdin's projections, V1's d orbitals hold 3.25 electrons, and dxy + dx²−y² − (dxz + dyz)/2 − dz² is −0.54, with z along the axis of Vzz; V4's d orbitals hold 3.20 electrons, and dxy + dx²−y² − (dxz + dyz)/2 − dz² is +0.51, with z along the axis of Vzz; V5's d orbitals hold 3.19 electrons, and dxy + dx²−y² − (dxz + dyz)/2 − dz² is +0.51, with z along the axis of Vzz. These counts move charge from anions to cations, so they compare only between sites with like neighbours, and to about 0.03 electron. A positive imbalance makes Vzz more positive, but uneven p orbitals, which aren't counted, often outweigh it.", "Where the asymmetry is near 1, Vzz's sign and axis say little.", "The remaining notes are on the crystal's structure and ground state.", "The electrons with a U may settle in several states, and this is the lowest that a search found in this cell."]}, "run_times": {"this_property": ["r²SCAN+U single point with electric field gradients (25 atoms, 168 k-points, spin-polarised): 1.9 min on 16 vCPUs (AMD EPYC).", "r²SCAN+U single point (25 atoms, 168 k-points, spin-polarised): 2.5 min on 16 vCPUs (AMD EPYC).", "Together these used 69 vCPU-minutes."]}}